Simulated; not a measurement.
{"formula": "CsCdNpTe3", "space_group": "Cmcm", "property": "Bader charges", "method": {"name": "r²SCAN+rVV10, with Bader's analysis of the density", "program": "our DFT code", "known_error": "In our tests on over 100 crystals, our DFT code's and VASP's mean charges of an element differed by 0.01 e in the median, and by about 0.3 e at most, in perchlorates, where our DFT code's match a calculation with all the electrons."}, "notes": ["Sites are numbered by element in the order of the structure's list, and are given only where an element's atoms differ by 0.05 e or more.", "A Bader charge is not an oxidation state: in a salt it's usually smaller, and in an alloy it also counts how the atoms share the space.", "Our own script averages the atoms' charges, and gives any maximum of the density on a bond between two like atoms of a non-metal or metalloid to those atoms.", "The values leave out spin–orbit coupling.", "The remaining notes are on the crystal's structure and ground state.", "A partly filled 5f shell has several states in r²SCAN, and a calculation can end in one that is up to 0.1 eV per atom above the lowest, with another gap and another ranking of the magnetic orders.", "The ground state's moments on neptunium are the spins alone, without the orbital moments that spin–orbit coupling brings. The real moments on neptunium, and their order, may be quite different, or they may vanish.", "With moments on an open 5f shell, the gap in r²SCAN+rVV10 was typically one to two thirds of HSE06's in our tests, both without spin–orbit coupling, which may narrow them.", "With spin–orbit coupling a gap in r²SCAN+rVV10 is usually too narrow, so it needn't be nearer the real one than the gap without.", "r²SCAN+rVV10 can choose the wrong magnetic order, or give one to a crystal that really has none."], "caution": "The crystal's structure or ground state is in some doubt; see the notes after the results.", "structure": {"cell": {"a": 4.597, "b": 16.638, "c": 11.987}, "sites": [["Cs", "4c", 0, 0.2526, 0.25], ["Cd", "4c", 0, 0.5403, 0.25], ["Np", "4a", 0, 0, 0], ["Te", "4c", 0, 0.9351, 0.25], ["Te", "8f", 0, 0.3728, 0.5503]], "relaxed_in": "r²SCAN+rVV10", "starting_structure": "a calculated one from the Open Quantum Materials Database"}, "values": {"mean_charges_e": {"Cs": 0.79, "Cd": 0.48, "Np": 1.67, "Te": -0.98}, "charges_of_unlike_sites_e": {"Te1": -0.93, "Te2": -1.0}, "mean_basin_volumes_Å3": {"Cs": 39.7, "Cd": 22.6, "Np": 23.8, "Te": 47.8}}, "ground_state": {"method": "r²SCAN+rVV10", "program": "our DFT code", "energy_above_hull_meV_per_atom": 0, "magnetic_order": "ferromagnetic", "kind_of_order_is_decided_in_this_method": false}, "notes_on_the_results": {"notes": ["The remaining notes are on the crystal's structure and ground state.", "The magnetic order is undecided, since the lowest states are too close to rank with confidence.", "The gap depends on the order: in r²SCAN+rVV10 and on the same k-points, another state, with opposed spins and no net moment, has a gap that is 0.08 eV wider."]}, "run_times": {"this_property": ["Our DFT code, r²SCAN+rVV10 single point with Bader charges (12 atoms, 96 k-points, spin-polarised): 89 s on 16 vCPUs (Intel Xeon)."]}}